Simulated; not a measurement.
{"formula": "HgIn4Te3", "space_group": "P2/c", "property": "band gap", "method": {"name": "HSE06, without phonons or spin–orbit coupling, but for the values that name the coupling", "program": "dft", "known_error": "In our tests HSE06 closed several narrow gaps, of up to 0.3 eV, and an optical one of 0.75 eV. A zero can also be false where the real crystal has a lower symmetry."}, "notes": ["The calculation keeps the crystal's symmetry, so it could miss a gap that needs orbitals or charges to order, or atoms to pair."], "structure": {"cell": {"a": 7.596, "b": 8.728, "c": 7.469, "beta": 109.14}, "sites": [["Hg", "2e", 0, 0.1294, 0.25], ["In", "4g", 0.2427, 0.1171, 0.9996], ["In", "4g", 0.2439, 0.3726, 0.4943], ["Te", "2e", 0, 0.6278, 0.25], ["Te", "2f", 0.5, 0.374, 0.25], ["Te", "2f", 0.5, 0.8676, 0.25]], "relaxed_in": "r²SCAN+rVV10", "starting_structure": "a calculated one from the Alexandria database"}, "values": {"band_gap_eV": 0.0, "band_gap_with_spin_orbit_eV": 0.0}, "ground_state": {"method": "r²SCAN+rVV10", "program": "dft", "energy_above_hull_meV_per_atom": 42, "band_gap_eV": 0.0, "band_gap_with_spin_orbit_eV": 0.0, "magnetic_order": "none"}, "notes_on_the_results": {"notes": ["When HSE06 is made self-consistent with spin–orbit coupling, there is still no gap."]}, "run_times": {"this_property": ["HSE06 single point with band energies (16 atoms, 36 k-points, bands at 14 k-points): 2.8 min on 32 vCPUs (AMD EPYC).", "r²SCAN+SOC single point with band energies (16 atoms, 60 k-points, with a search for the band edges over many further k-points): 1.9 min on 16 vCPUs (AMD EPYC).", "HSE06+SOC single point with band energies (16 atoms, 36 k-points, bands at 4 k-points): 2.7 h on 8 vCPUs (AMD EPYC).", "r²SCAN single point (16 atoms, 3×3×3 k-mesh): 16 s on 4 vCPUs (AMD EPYC).", "r²SCAN single point (16 atoms, 192 k-points): 12 s on 16 vCPUs (AMD EPYC).", "r²SCAN single point with band energies (16 atoms, 120 k-points, bands at 171 k-points): 32 s on 16 vCPUs (AMD EPYC).", "Together these used 24 vCPU-hours."]}}